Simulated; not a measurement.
{"formula": "CaGa2Cl8", "space_group": "C2/m", "property": "orbital make-up of the electronic states", "method": {"name": "r²SCAN+rVV10, with Löwdin's projections of the states", "program": "our DFT code", "known_error": "In our tests on 61 crystals, our DFT code and VASP agreed within 0.05 eV on a centre and 1 point on a share nine times in ten, but another choice of orbitals often changes a share by 10 to 60% of itself, and typically moves a centre by 0.1 eV, or by 0.3 for an early metal's d and 0.7 for a metal's p."}, "notes": ["Our DFT code projects the states on free atoms' orbitals, made orthogonal by Löwdin's method, and our own script averages over energy, so counts and shares are approximate.", "A shell's centre is the mean energy of the middle 80% of its filled states, over all its element's atoms, and its marks are the means around their 10% and 90% points. Its count includes its share of the bonds, so a formally empty shell has one too.", "Energies are from the valence-band top, and states are counted down to −17 eV. A shell may have gaps between its marks, so its centre is a mean and needn't be a level. Weight in a distant band can pull a mark far out, and the centre too.", "The shares of the highest filled and the lowest empty state are means over any states that are degenerate with them. Those within 0.3 eV can differ, since a flatter band nearby can outweigh that state.", "The rest of the states lies in shells that aren't named, such as most elements' outer s, or in no orbital, as between the atoms. Most metals' empty p shells aren't projected on, so their neighbours' counts and shares take in part of that weight.", "The empty d shell of Ca is projected on for the shares, and not for the counts.", "The d shell of Ca is wide enough to take in part of the neighbours' states, so its weight in the filled states can be too high.", "The remaining notes are on the crystal's structure and ground state.", "The gap of a halide in r²SCAN+rVV10 is typically 25 to 35% too narrow, by our tests."], "caution": "The crystal's structure or ground state is in some doubt; see the notes after the results.", "values": {"filled_shells": {"Ga 4s": {"electrons_per_atom": 0.9, "centre_eV": -7.53, "lower_mark_eV": -14.4, "upper_mark_eV": -4.9}, "Ga 4p": {"electrons_per_atom": 1.5, "centre_eV": null, "lower_mark_eV": null, "upper_mark_eV": -1.9}, "Cl 3p": {"electrons_per_atom": 5.5, "centre_eV": -1.33, "lower_mark_eV": -3.3, "upper_mark_eV": -0.2}}, "shares_within_0.3_eV_of_the_valence_band_top_percent": {"Cl 3p": 98, "Ga 4p": 1, "the rest": 1}, "shares_within_0.3_eV_of_the_conduction_band_bottom_percent": {"Ga 4s": 43, "Cl 3p": 25, "Ca 3d": 11, "Ga 4p": 1, "the rest": 20}, "shares_of_the_highest_filled_state_percent": {"Cl 3p": 99, "the rest": 1}, "shares_of_the_lowest_empty_state_percent": {"Ga 4s": 42, "Cl 3p": 24, "Ca 3d": 9, "the rest": 26}}, "structure": {"cell": {"a": 12.706, "b": 7.704, "c": 6.299, "beta": 98.7}, "sites": [["Ca", "2a", 0, 0, 0], ["Ga", "4i", 0.1939, 0, 0.6504], ["Cl", "4i", 0.1796, 0, 0.2967], ["Cl", "4i", 0.3601, 0, 0.7723], ["Cl", "8j", 0.1039, 0.2212, 0.7554]], "relaxed_in": "r²SCAN+rVV10", "starting_structure": "a calculated one from the Open Quantum Materials Database"}, "ground_state": {"method": "r²SCAN+rVV10", "program": "our DFT code", "energy_above_hull_meV_per_atom": 20, "magnetic_order": "none"}, "notes_on_the_results": {"notes": ["Part of Ga 4p lies far down, among the s bands, which pull its lower mark down to −14.4 eV, and can pull its centre too, which comes out at −6.72 eV, so neither is given as a value.", "The remaining notes are on the crystal's structure and ground state.", "The crystal lies 20 meV per atom above another structure of this formula, one built by analogy with a form of EuAl₂Cl₈, in space group P2/c."]}, "run_times": {"this_property": ["Our DFT code, r²SCAN+rVV10 single point with density of states, 2 runs (11 atoms, 4×4×4 k-mesh, 9×9×9 k-mesh for the density of states): 26 to 40 s each on 16 vCPUs (Intel Xeon).", "Of these, the runs added for the analysis of the shells (methods run: r²SCAN+rVV10) used 6.9 vCPU-minutes.", "Of these, the runs added for the analysis of the band edges (methods run: r²SCAN+rVV10) used 11 vCPU-minutes.", "A calculation may also rest on runs that weren't added for it."]}}